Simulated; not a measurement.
{"formula": "Sr2ScTaO6", "space_group": "C2/m", "property": "elastic stiffness", "method": {"name": "r²SCAN, from the stresses under small strains with the atoms relaxed, at 0 K", "program": "dft", "known_error": "In our tests of r²SCAN on semiconductors and insulators without moments, the bulk modulus was typically 6% from the measured one (167 crystals), and the shear modulus 4%, mostly too high (57)."}, "notes": ["The values leave out spin–orbit coupling.", "The remaining notes are on the crystal's structure and ground state.", "In a wide-gap oxide of Ti, V, Nb, Ta, Mo or W, the gap in r²SCAN is typically 0 to 15% below the measured edge of absorption, by our tests."], "caution": "Some of these results are doubtful; see the notes after them.", "values": {"bulk_modulus_GPa": null, "shear_modulus_GPa": null, "young_modulus_GPa": null, "poisson_ratio": null, "elastically_stable": null, "elastic_constants_GPa": null, "density_g_per_cm3": 6.3}, "structure": {"cell": {"a": 9.852, "b": 5.699, "c": 5.729, "beta": 125.45}, "sites": [["Sr", "4i", 0.2498, 0, 0.744], ["Sc", "2a", 0, 0, 0], ["Ta", "2d", 0, 0.5, 0.5], ["O", "4i", 0.257, 0, 0.1916], ["O", "8j", 0.035, 0.2557, 0.2923]], "relaxed_in": "r²SCAN", "starting_structure": "a calculated one from the Alexandria database"}, "ground_state": {"method": "r²SCAN", "program": "dft", "energy_above_hull_meV_per_atom": 0, "magnetic_order": "none"}, "notes_on_the_results": {"notes": ["A strain of about 1% moves atoms by up to 0.36 Å, too far for the stresses to be taken as linear in it, so there are no reliable elastic constants. The crystal is very soft along that motion, or unstable. Atoms of the site O2, counting that element's sites in the structure's order, move furthest, one of them roughly along [110], under the strain ε₅ = +1.5%, ε₆ = −1.5% (x along a and y in the plane of a and b).", "A linear fit to the stresses all the same gives, in GPa, C₁₁ = 296, C₁₂ = 87.9, C₁₃ = 111, C₂₂ = 292, C₂₃ = 104, C₃₃ = 299, C₄₄ = 48.4, C₅₅ = 73.9, C₆₆ = 58.0, C₁₅ = −22.5, C₂₅ = −2.6, C₃₅ = 6.4, C₄₆ = 17.1 (atoms relaxed under strains of about 1%, x along a and y in the plane of a and b). Hill's mean of those gives a bulk modulus of 166 GPa and a shear modulus of 69.9 GPa. These numbers may be far off, and don't count as results."]}, "run_times": {"this_property": ["r²SCAN relaxation in a fixed cell for the elastic constants, 8 runs (10 atoms, 5×5×5 k-mesh): from 9 s (3 steps) to 21 s (9 steps) on 16 vCPUs (AMD EPYC), summing to 1.7 min."]}}